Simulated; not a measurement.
{"formula": "WP4O13", "space_group": "P-1", "property": "spin–orbit splittings at the band edges", "method": {"name": "r²SCAN with spin–orbit coupling", "program": "dft", "known_error": "In our tests on 11 semiconductors with no atom heavier than tellurium, r²SCAN's split-off energies were typically 5% under the measured ones (in Carrier and Wei, arXiv:cond-mat/0403409), while its gaps are usually too narrow, and its spin splittings have had only one test against measurement (Sakano et al., arXiv:1205.3005)."}, "notes": ["The bands, and so the gap, were made self-consistent with spin–orbit coupling, with no atom moved.", "The crystal has an inversion, which with time reversal keeps every level twofold, so no band's spins are split.", "Coordinates of k are in the reciprocal axes of the conventional cell.", "The remaining notes are on the crystal's structure and ground state.", "The gap in r²SCAN+rVV10 is typically 20 to 30% too narrow, by our tests."], "values": {"r²SCAN_gap_without_the_coupling_eV": 2.38, "r²SCAN_gap_with_the_coupling_eV": 2.3, "valence_top_at": "near k = (0.04, 0.21, −0.29)", "conduction_bottom_at": "zone-boundary point k = (0, 0, 0.5)", "valence_spin_splitting_meV": 0, "valence_spin_splitting_coefficient_α_eV_Å": 0, "conduction_spin_splitting_meV": 0, "conduction_spin_splitting_coefficient_α_eV_Å": 0}, "structure": {"cell": {"a": 5.08, "b": 7.75, "c": 11.802, "alpha": 82.84, "beta": 79.74, "gamma": 84.91}, "sites": [["W", "2i", 0.0889, 0.0448, 0.2711], ["P", "2i", 0.0437, 0.3621, 0.6978], ["P", "2i", 0.3077, 0.1278, 0.8655], ["P", "2i", 0.3748, 0.409, 0.1995], ["P", "2i", 0.4821, 0.2071, 0.4134], ["O", "2i", 0.0418, 0.8084, 0.339], ["O", "2i", 0.0808, 0.0117, 0.8501], ["O", "2i", 0.1083, 0.5089, 0.612], ["O", "2i", 0.1581, 0.273, 0.2033], ["O", "2i", 0.2064, 0.5912, 0.2015], ["O", "2i", 0.2501, 0.0949, 0.3962], ["O", "2i", 0.2538, 0.8839, 0.6513], ["O", "2i", 0.2694, 0.2951, 0.7734], ["O", "2i", 0.3134, 0.1689, 0.981], ["O", "2i", 0.3897, 0.601, 0.889], ["O", "2i", 0.4296, 0.9665, 0.1957], ["O", "2i", 0.4365, 0.3788, 0.3297], ["O", "2i", 0.4883, 0.2282, 0.5331]], "relaxed_in": "r²SCAN+rVV10", "starting_structure": "a calculated one from the Materials Project"}, "ground_state": {"method": "r²SCAN+rVV10", "program": "dft", "energy_above_hull_meV_per_atom": 75, "magnetic_order": "none"}, "notes_on_the_results": {"notes": ["Without the coupling, neither edge is a threefold level that lies clear of the other bands, so no split-off energy is given.", "The remaining notes are on the crystal's structure and ground state.", "The crystal's relaxation began in space group P1 with 36 atoms in the primitive cell, and ended within 0.03 Å of the higher symmetry of space group P-1."]}, "run_times": {"this_property": ["r²SCAN single point, 2 runs (36 atoms): 9 s (24 k-points) and 33 s (108 k-points) on 16 vCPUs (AMD EPYC).", "r²SCAN single point with band energies, 3 runs (36 atoms, 24 k-points): from 18 s (bands at 30 k-points) to 44 s (bands at 53 k-points) on 16 vCPUs, summing to 89 s.", "r²SCAN+SOC single point with band energies (36 atoms, 24 k-points, with a search for the band edges over many further k-points): 31 s on 16 vCPUs (AMD EPYC).", "Together these used 43 vCPU-minutes."]}}